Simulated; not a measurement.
{"formula": "Sc2NbN3", "space_group": "Pnma", "property": "relaxed structure and formation energy", "method": {"name": "r²SCAN", "program": "dft", "known_error": "On compounds other than oxides and halides in our tests, it missed measured formation enthalpies by 0.06 eV per atom and volumes by 1.6% on average. Its competing phases and elements may have used any of our builds. Put on one zero, their energies agreed within 0.13 meV per atom in nine of ten, but about one magnetic run in fifty ended in another state."}, "notes": ["A learned potential took the relaxation's first steps, and DFT finished it. No distortion of lower symmetry was looked for, except any that an order of spins or orbitals brings, so the crystal may be unstable against one.", "The hull is built from a list of measured and predicted phases of these elements, in the same method. Most of those were relaxed by a learned potential and then loosely by DFT, which in a few left the potential's cell as it was.", "In our tests the cohesive energies of 22 transition metals missed by 0.4 eV per atom on average, and a compound carries its elements' errors in proportion.", "The states at the Fermi level are averaged over about 0.1 eV.", "A label such as Sc1 counts that element's sites, in the structure's order.", "The formation energy is relative to hcp Sc (ferromagnetic in r²SCAN, unlike the real metal; the moments lower that metal by about 40 meV per Sc atom), bcc Nb and N₂ molecules.", "Our list of phases has no other structure of this formula, so none was compared."], "structure": {"cell": {"a": 6.283, "b": 4.44, "c": 9.443}, "sites": [["Sc", "4c", 0.1228, 0.25, 0.2483], ["Sc", "4c", 0.1259, 0.25, 0.917], ["Nb", "4c", 0.1245, 0.25, 0.587], ["N", "4c", 0.3703, 0.25, 0.418], ["N", "4c", 0.3741, 0.25, 0.7499], ["N", "4c", 0.3766, 0.25, 0.0836]], "relaxed_in": "r²SCAN", "before_relaxation": {"source": "a calculated one from the Alexandria database", "space_group": "Pnma", "cell": {"a": 6.324, "b": 4.457, "c": 9.511}, "sites": [["Sc", "4c", 0.1222, 0.25, 0.2486], ["Sc", "4c", 0.1262, 0.25, 0.9173], ["Nb", "4c", 0.1252, 0.25, 0.5877], ["N", "4c", 0.3713, 0.25, 0.4173], ["N", "4c", 0.374, 0.25, 0.7497], ["N", "4c", 0.3759, 0.25, 0.0839]]}}, "values": {"formation_energy_eV_per_atom": -1.891, "energy_above_hull_meV_per_atom": 85, "cohesive_energy_eV_per_atom": 6.7, "band_gap_eV": 0.0, "states_at_fermi_level_per_eV_per_atom": 0.28, "unenhanced_sommerfeld_coefficient_mJ_per_K2_per_mol_of_atoms": 0.65, "density_g_per_cm3": 5.67, "volume_Å3_per_atom": 10.97, "magnetic_order": "none", "dimensions_of_bonding": 3, "is_polar": false, "nearest_neighbours_Å": {"Nb–N": 2.2, "Sc–N": 2.22}, "neighbours": {"Sc1": "6 N (3 at 2.22 and 3 at 2.23 Å), 5 Nb (2 at 3.12, 2 at 3.13 and 1 at 3.20 Å) and 7 Sc (3 at 3.13, 2 at 3.14 and 2 at 3.16 Å) [ScN₆ octahedron]", "Sc2": "6 N (3 at 2.22, 2 at 2.23 and 1 at 2.24 Å), 5 Nb at 3.12 to 3.16 Å and 7 Sc (3 at 3.13, 2 at 3.14 and 2 at 3.16 Å) [ScN₆ octahedron]", "Nb": "6 N (2 at 2.20, 3 at 2.22 and 1 at 2.24 Å), 10 Sc at 3.12 to 3.20 Å and 2 Nb at 3.17 Å [NbN₆ octahedron]", "N1": "5 Sc (2 at 2.22, 2 at 2.23 and 1 at 2.24 Å) and 1 Nb at 2.22 Å", "N2": "2 Nb at 2.20 Å and 4 Sc (3 at 2.22 and 1 at 2.23 Å)", "N3": "3 Sc (1 at 2.22 and 2 at 2.23 Å) and 3 Nb (2 at 2.22 and 1 at 2.24 Å)"}, "lowest_mixture_of_other_formulas": [{"formula": "ScNbN2", "space_group": "P6_3/mmc", "share_of_atoms": 0.667, "formation_energy_eV_per_atom": -1.874, "structure_is_by_analogy": true}, {"formula": "ScN", "space_group": "Fm-3m", "share_of_atoms": 0.333, "formation_energy_eV_per_atom": -2.18, "structure_is_from": "the Materials Project"}], "energy_above_that_mixture_meV_per_atom": 85}, "notes_on_the_results": {"notes": ["Through its 6 N, Sc1 shares edges with 7 Sc and 5 Nb, and corners with 4 Sc (Sc–N–Sc 178 to 179°) and 2 Nb. Through its 6 N, Sc2 shares edges with 7 Sc and 5 Nb, and corners with 6 Sc (Sc–N–Sc 178 to 180°). Through its 6 N, Nb shares edges with 10 Sc and 2 Nb, and corners with 2 Sc and 4 Nb (Nb–N–Nb 178 to 180°).", "No lower state came from starting with parallel or opposed spins. The first, coarse run had moments, which died in the relaxation."]}, "run_times": {"relaxation_and_ground_state": ["The learned potential PET-MAD, first guess at the structure, which DFT may not use (24 atoms): 11 s on 4 vCPUs (AMD EPYC).", "r²SCAN single point, 4 runs (24 atoms): from 13 s (144 k-points, light settings) to 24 s (36 k-points, spin-polarised) on 4 vCPUs (AMD EPYC), summing to 69 s.", "r²SCAN single point, 10 runs: from 11 s (24 atoms, 126 k-points, spin-polarised, light settings) to 31 s (48 atoms, 72 k-points, spin-polarised, light settings) on 16 vCPUs, summing to 3.1 min.", "r²SCAN relaxation, 3 runs (24 atoms): from 24 s (140 k-points, spin-polarised, 6 steps) to 25 s (336 k-points, 4 steps) on 16 vCPUs (AMD EPYC), summing to 74 s.", "r²SCAN single point with band energies (24 atoms, 180 k-points, bands at 174 k-points): 35 s on 16 vCPUs (AMD EPYC).", "Together these used 84 vCPU-minutes."]}}